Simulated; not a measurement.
{"series": "surface segregation, as the face changes (dopant: C; its sublattice: anion sites; crystal: GaP; cover: none)", "what_changes": "the face", "about": "These values are gathered from the members' own records, and the series may have further members that aren't given here. A pair of members is compared in the methods that have both. The methods disagree on it if two put it in opposite orders, each by more than any stated margin, and it's otherwise too close to tell if one is within that margin. Signs are counted likewise. A percentage is null where the mean size is within the margin. Agreement between methods doesn't show that they're right.", "quantities": [{"quantity": "the segregation energy from a deep layer to the lowest site in the outermost layer of the atoms that it replaces, with any cover left in place, in eV", "methods_and_checks": ["Plane-wave PAW DFT on slabs in the DFT code, with no zero-point terms. The structures were relaxed with r²SCAN+rVV10, and any other method is a single point on those. This sort of step missed our check against measurements. Against 6 measured segregation enthalpies on Si(001) and Ge(001), r²SCAN+rVV10 was off by 0.29 eV on average (53% of their mean size), and too low in 4. On the same structures the error was 0.30 eV (53%) in HSE06-D3(BJ), 0.26 eV (47%) in rev-vdW-DF2, 0.28 eV (51%) in RPBE. Of 9 differences over 0.3 eV between those cases, r²SCAN+rVV10 had the right sign in 8, and was off by 0.39 eV (72%) on average. The references are all one laboratory's, from growth that may not have reached equilibrium, and no compound was checked. RPBE has no dispersion term, so can put a state that dispersion binds, as it does a large adsorbed molecule, far too high. The methods' agreement is therefore also counted without it. "], "members": [{"member": "(001)-2×4 with mixed dimers", "note": "Its own record lists a doubt. The program warned of one of its states in HSE06-D3(BJ).", "r²SCAN+rVV10": 0.63, "HSE06-D3(BJ)": 0.39, "rev-vdW-DF2": 0.77, "RPBE": 0.7}, {"member": "(110)", "note": "The program warned of one of its states in HSE06-D3(BJ).", "r²SCAN+rVV10": -0.15, "HSE06-D3(BJ)": -0.46, "rev-vdW-DF2": 0.21, "RPBE": 0.12}], "agreement": {"margin": 0.03, "all methods but RPBE": {"on_each_member's_sign": {"agree": 1, "disagree": 1}, "on_each_pair's_order": {"agree": 1, "disagree": 0}}, "all methods": {"on_each_member's_sign": {"agree": 1, "disagree": 1}, "on_each_pair's_order": {"agree": 1, "disagree": 0}}, "HSE06-D3(BJ) against r²SCAN+rVV10": {"on_each_member's_sign": {"agree": 2, "disagree": 0}, "on_each_pair's_order": {"agree": 1, "disagree": 0}, "mean_difference": -0.275, "mean_absolute_difference_as_percent_of_the_mean_size": 70.5, "mean_absolute_difference_in_changes_between_members_as_percent_of_their_mean_size": 9.0}, "rev-vdW-DF2 against r²SCAN+rVV10": {"on_each_member's_sign": {"agree": 1, "disagree": 1}, "on_each_pair's_order": {"agree": 1, "disagree": 0}, "mean_difference": 0.25, "mean_absolute_difference_as_percent_of_the_mean_size": 64.1, "mean_absolute_difference_in_changes_between_members_as_percent_of_their_mean_size": 28.2}, "RPBE against r²SCAN+rVV10": {"on_each_member's_sign": {"agree": 1, "disagree": 1}, "on_each_pair's_order": {"agree": 1, "disagree": 0}, "mean_difference": 0.17, "mean_absolute_difference_as_percent_of_the_mean_size": 43.6, "mean_absolute_difference_in_changes_between_members_as_percent_of_their_mean_size": 25.6}}}, {"quantity": "the segregation energy from a deep layer to the lowest site in the second outermost layer of the atoms that it replaces, with any cover left in place, in eV", "methods_and_checks": ["Plane-wave PAW DFT on slabs in the DFT code, with no zero-point terms. The structures were relaxed with r²SCAN+rVV10, and any other method is a single point on those. This sort of step missed our check against measurements. Against 6 measured segregation enthalpies on Si(001) and Ge(001), r²SCAN+rVV10 was off by 0.29 eV on average (53% of their mean size), and too low in 4. On the same structures the error was 0.30 eV (53%) in HSE06-D3(BJ), 0.26 eV (47%) in rev-vdW-DF2, 0.28 eV (51%) in RPBE. Of 9 differences over 0.3 eV between those cases, r²SCAN+rVV10 had the right sign in 8, and was off by 0.39 eV (72%) on average. The references are all one laboratory's, from growth that may not have reached equilibrium, and no compound was checked. RPBE has no dispersion term, so can put a state that dispersion binds, as it does a large adsorbed molecule, far too high. The methods' agreement is therefore also counted without it. "], "members": [{"member": "(001)-2×4 with mixed dimers", "note": "Its own record lists a doubt. The program warned of one of its states in HSE06-D3(BJ).", "r²SCAN+rVV10": 0.02, "HSE06-D3(BJ)": -0.02, "rev-vdW-DF2": 0.08, "RPBE": 0.06}, {"member": "(110)", "note": "The program warned of one of its states in HSE06-D3(BJ).", "r²SCAN+rVV10": -0.18, "HSE06-D3(BJ)": -0.22, "rev-vdW-DF2": -0.1, "RPBE": -0.11}], "agreement": {"margin": 0.03, "all methods but RPBE": {"on_each_member's_sign": {"agree": 1, "disagree": 0, "too_close_to_tell": 1}, "on_each_pair's_order": {"agree": 1, "disagree": 0}}, "all methods": {"on_each_member's_sign": {"agree": 1, "disagree": 0, "too_close_to_tell": 1}, "on_each_pair's_order": {"agree": 1, "disagree": 0}}, "HSE06-D3(BJ) against r²SCAN+rVV10": {"on_each_member's_sign": {"agree": 1, "disagree": 0, "too_close_to_tell": 1}, "on_each_pair's_order": {"agree": 1, "disagree": 0}, "mean_difference": -0.04, "mean_absolute_difference_as_percent_of_the_mean_size": 40.0, "mean_absolute_difference_in_changes_between_members_as_percent_of_their_mean_size": 0.0}, "rev-vdW-DF2 against r²SCAN+rVV10": {"on_each_member's_sign": {"agree": 1, "disagree": 0, "too_close_to_tell": 1}, "on_each_pair's_order": {"agree": 1, "disagree": 0}, "mean_difference": 0.07, "mean_absolute_difference_as_percent_of_the_mean_size": 70.0, "mean_absolute_difference_in_changes_between_members_as_percent_of_their_mean_size": 10.0}, "RPBE against r²SCAN+rVV10": {"on_each_member's_sign": {"agree": 1, "disagree": 0, "too_close_to_tell": 1}, "on_each_pair's_order": {"agree": 1, "disagree": 0}, "mean_difference": 0.055, "mean_absolute_difference_as_percent_of_the_mean_size": 55.0, "mean_absolute_difference_in_changes_between_members_as_percent_of_their_mean_size": 15.0}}}]}